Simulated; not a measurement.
{"formula": "HfNbMo2", "space_group": "P4/mmm", "property": "Bader charges", "method": {"name": "r²SCAN, with Bader's analysis of the density", "program": "our DFT code", "known_error": "In our tests on over 100 crystals, our DFT code's and VASP's mean charges of an element differed by 0.01 e in the median, and by about 0.3 e at most, in perchlorates, where our DFT code's match a calculation with all the electrons."}, "notes": ["A Bader charge is not an oxidation state: in a salt it's usually smaller, and in an alloy it also counts how the atoms share the space.", "Our own script averages the atoms' charges, and gives any maximum of the density on a bond between two like atoms of a non-metal or metalloid to those atoms.", "Electrons between the atoms, as in an electride, count as an atom's unless the density has a maximum there.", "The values leave out spin–orbit coupling."], "values": {"mean_charges_e": {"Hf": 1.08, "Nb": 0.53, "Mo": -0.81}, "mean_basin_volumes_Å3": {"Hf": 14.7, "Nb": 15.2, "Mo": 19.8}}, "structure": {"cell": {"a": 3.244, "c": 6.612}, "sites": [["Hf", "1a", 0, 0, 0], ["Nb", "1b", 0, 0, 0.5], ["Mo", "2h", 0.5, 0.5, 0.2631]], "relaxed_in": "r²SCAN", "starting_structure": "a calculated one from the Alexandria database"}, "ground_state": {"method": "r²SCAN", "program": "our DFT code", "energy_above_hull_meV_per_atom": 94, "magnetic_order": "none"}, "run_times": {"this_property": ["Our DFT code, r²SCAN single point with Bader charges (4 atoms, 2,800 k-points): 31 s on 4 vCPUs (AMD EPYC)."]}}